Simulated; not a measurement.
{"material": "amorphous Fe₅₄Ni₁₈P₁₈B₁₀", "nominal_atomic_percent": {"B": 10.0, "Fe": 54.0, "Ni": 18.0, "P": 18.0}, "how_its_cells_were_made": "The learned potential PET-OMat-S 1.0 cooled 4 melts of about 100 atoms (starting temperature 2400 to 2600 K) at 66 to 72 K/ps, with its pressure corrected to DFT's, to 45% of their starting temperature, and then to 300 K in a few ps. VASP, in r²SCAN at one k-point, with collinear spin from a ferromagnetic start, then relaxed each glass's atoms and volume at 0 K. So fast a quench leaves more disorder than a real glass has, and the composition may really crystallise or unmix.", "cell": "Number 4 of 4. One cell's values scatter about the glass's.", "atoms_in_the_cell": {"B": 10, "Fe": 54, "Ni": 18, "P": 18}, "structure": {"method": "A learned potential's quench, relaxed in r²SCAN by VASP.", "cubic_cell_side_angstrom": 10.315, "positions_angstrom": {"B": [[4.4, 6.74, 1.33], [2.01, 4.52, 1.97], [1.63, 7.78, 1.52], [9.15, 2.3, 3.35], [1.96, 1.96, 4.94], [4.51, 8.49, 0.32], [8.79, 8.84, 5.41], [1.19, 0.3, 4.98], [3.8, 5.73, 4.28], [0.93, 7.78, 10.26]], "Fe": [[2.93, 7.16, 10.23], [3.16, 7.88, 4.56], [9.46, 0.49, 4.74], [1.54, 3.15, 9.56], [7.89, 3.22, 8.26], [1.63, 5.33, 8.48], [5.08, 6.56, 5.68], [0.5, 8.63, 5.24], [6.82, 5.17, 4.13], [5.5, 2.89, 1.26], [4.29, 4.53, 2.65], [6.04, 4.76, 7.01], [7.62, 3.49, 2.42], [9.14, 6.87, 4.35], [6.14, 8.81, 1.85], [9.72, 6.8, 9.44], [4.03, 8.89, 8.62], [5.44, 1.1, 5.01], [1.06, 9.34, 2.99], [5.87, 2.36, 7.03], [0.98, 1.33, 6.75], [8.71, 9.01, 3.29], [3.47, 8.69, 2.12], [9.63, 4.21, 9.74], [2.09, 4.08, 4.04], [2.72, 6.35, 2.49], [9.99, 1.55, 9.01], [6.26, 9.23, 9.63], [7.34, 10.31, 5.93], [10.28, 2.8, 5.07], [0.07, 3.33, 1.6], [4.64, 3.95, 5.23], [6.2, 5.46, 1.38], [4.08, 6.09, 8.17], [1.03, 1.63, 3.21], [6.87, 8.09, 4.66], [9.84, 7.7, 1.55], [3.51, 4.9, 0.25], [1.03, 5.69, 0.56], [3.66, 1.0, 8.36], [7.52, 5.85, 8.73], [0.25, 5.19, 5.64], [2.22, 9.43, 0.14], [8.76, 5.42, 1.39], [7.81, 0.52, 8.64], [8.4, 1.97, 0.56], [1.56, 7.82, 8.26], [6.2, 7.68, 7.58], [5.91, 1.75, 9.36], [7.57, 2.65, 5.08], [3.07, 0.04, 4.23], [8.38, 9.76, 0.8], [3.71, 3.72, 7.84], [3.57, 2.33, 3.6]], "Ni": [[2.73, 5.66, 6.02], [7.51, 1.03, 2.98], [9.51, 9.79, 7.15], [5.42, 6.86, 9.9], [0.38, 5.53, 2.89], [4.32, 0.23, 0.37], [4.89, 9.17, 6.03], [0.06, 3.43, 7.48], [9.01, 7.37, 6.91], [2.43, 9.68, 6.53], [5.12, 6.89, 3.18], [10.17, 9.36, 9.59], [2.65, 2.76, 1.4], [7.66, 7.44, 0.37], [5.04, 0.65, 2.64], [3.46, 1.85, 6.18], [0.75, 1.0, 0.77], [5.57, 4.31, 9.36]], "P": [[8.92, 1.69, 6.8], [7.36, 6.28, 6.06], [3.34, 7.69, 6.77], [1.93, 3.62, 6.39], [9.09, 4.4, 3.89], [7.5, 7.1, 2.58], [9.59, 0.58, 2.31], [8.3, 8.46, 8.76], [3.91, 2.7, 9.89], [7.41, 3.94, 0.09], [1.33, 6.68, 4.43], [5.82, 2.82, 3.54], [5.67, 0.11, 7.63], [2.75, 0.62, 1.98], [1.51, 10.3, 8.47], [9.61, 5.39, 7.72], [5.04, 9.13, 3.86], [6.46, 0.64, 0.93]]}}, "density": {"method": "The volume that VASP's r²SCAN gave after the learned potential's quench.", "known_error": "Against 31 measured amorphous metals it was 3% high on average, and its root-mean-square error in a change was 9%.", "g_per_cm3": 7.17}}